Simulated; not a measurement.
{"formula": "MoO3", "space_group": "P2_1/m", "property": "point defect", "of": {"defect": "Ta on Mo's site"}, "method": {"name": "DD-RSH-CAM supercell at one k-point, with the atoms relaxed from where r²SCAN+rVV10 left them after a search in PBEsol, and corrected for its size, with r²SCAN+rVV10's changes of energy in a larger supercell of 144 atoms", "program": "VASP 6.6.1, with our DFT code for the band gap and the permittivities, and pydefect 0.10.1 for the correction", "known_error": "Four deep acceptors' levels were 0.4 to 1.2 eV deeper than measured; those tests had no larger supercell and no relaxation in the hybrid."}, "notes": ["Charges from +3 to −1 were calculated, in a supercell of 72 atoms whose images lie 9.6 Å apart. There, at one mean-value k-point, away from Γ, VASP relaxed 24 defect structures with PBEsol, and then, with r²SCAN+rVV10, the best at each charge that the defect held. A relaxation stops, often at its first step in the second functional, once it is predicted to gain under 4 meV more in the first or 8 meV in the second, and that gain is counted. One that runs out of steps may have up to 50 meV left. The size correction (after Kumagai and Oba) uses a static permittivity of 6 to 29 by axis.", "The remaining notes are on the crystal's structure and ground state.", "The gap in r²SCAN+rVV10 is typically 20 to 30% too narrow, by our tests."], "caution": "Some of these results are doubtful; see the notes after them.", "structure": {"cell": {"a": 3.906, "b": 3.677, "c": 7.076, "beta": 103.56}, "sites": [["Mo", "2e", 0.1672, 0.25, 0.2102], ["O", "2e", 0.2275, 0.25, 0.4517], ["O", "2e", 0.5961, 0.25, 0.1778], ["O", "2e", 0.9438, 0.25, 0.8674]], "relaxed_in": "r²SCAN+rVV10", "starting_structure": "a calculated one from the Materials Project"}, "values": {"stable_charges": null, "transition_levels": null}, "ground_state": {"method": "r²SCAN+rVV10", "program": "our DFT code", "energy_above_hull_meV_per_atom": 24, "magnetic_order": "none"}, "notes_on_the_results": {"notes": ["VASP then relaxed the perfect cell and five of the defect's structures in DD-RSH-CAM, on the same lattice but without dispersion forces. The perfect cell's atoms moved by up to 0.10 Å, which gained 1.70 eV, and the defect's structures were given the same moves beforehand. The valence-band top is the perfect cell's highest level, moved by r²SCAN's step from its k-point to the true top. The gap of 4.67 eV is DD-RSH-CAM's by our DFT code on r²SCAN's structure, plus the 0.50 eV by which relaxing widened it at the cell's k-point. DD-RSH-CAM's share of exact exchange falls from 100% at short range to 20% at long range, which is the inverse of the crystal's electronic permittivity, and is half way between at 0.3 Å. Where a band edge is made of d levels whose shell isn't full, DD-RSH-CAM's gap can be far too wide: by 1 to 3 eV in the monoxides from MnO to NiO (Liu et al., 2020, J. Phys.: Condens. Matter 32, 015502). In our tests it is 0.7 eV too wide in TiO₂, whose shell is empty, and in LiCoO₂, whose cobalt has no moment, it is 6.5 eV where HSE06 gives 4.2.", "With r²SCAN+rVV10, VASP also relaxed the states that are stable or nearly so in a larger supercell, of 144 atoms whose images lie 12.2 Å apart, and corrected them likewise. That changed their energies by −0.25 eV at +3, −0.24 eV at +2, +0.03 eV at +1, +0.02 eV at 0 and 0.00 eV at −1. DD-RSH-CAM wasn't run in that cell, and its energies at those charges are given the same changes.", "Its levels in DD-RSH-CAM aren't settled, since not every run finished soundly.", "Counting from the valence-band top, the study from r²SCAN+rVV10's energies, in HSE06's gap of 3.3 eV, has (+2/0) at 1.26 eV; (0/−1) at 1.42 eV. That puts (+2/0) 2.03 eV and (0/−1) 1.87 eV below HSE06's conduction-band bottom.", "These further numbers aren't settled. By DD-RSH-CAM's own states, at +2, +1, 0 and −1, (+2/0) lies 2.20 eV above the valence-band top, and (0/−1) lies 2.04 eV below the conduction-band bottom.", "The remaining notes are on the crystal's structure and ground state.", "The crystal lies 24 meV per atom above another structure of this formula, in space group P2_1/c."]}, "run_times": {"this_property": ["Our DFT code, r²SCAN DFPT permittivity and Born charges with their ground state (8 atoms, 90 k-points, further k-points of its own for the field's response): 7 s on 16 vCPUs (AMD EPYC).", "Our DFT code, RPA@r²SCAN dielectric matrix at one q-point with its ground state (8 atoms, 9 k-points, 887 empty bands, 150 eV screening cutoff): 9 s on 4 vCPUs (AMD EPYC).", "Our DFT code, DD-RSH-CAM single point (8 atoms, 90 k-points): 23 s on 16 vCPUs (AMD EPYC).", "Our DFT code, DD-RSH-CAM's screened stand-in single point with band energies (8 atoms, 90 k-points, bands at 7 k-points): 50 s on 16 vCPUs (AMD EPYC).", "Our DFT code, r²SCAN single point, 2 runs (8 atoms): 6 s (90 k-points) and 10 s (384 k-points) on 4 vCPUs (AMD EPYC).", "Our DFT code, r²SCAN single point with band energies, 4 runs (8 atoms): from 7 s (90 k-points, bands at 32 k-points) to 10 s (192 k-points, bands at 4 k-points) on 4 vCPUs (AMD EPYC), summing to 33 s.", "Our DFT code, HSE06 single point with band energies (8 atoms, 90 k-points, bands at 7 k-points): 35 s on 16 vCPUs (AMD EPYC).", "Our DFT code, r²SCAN DFPT Γ-point phonons, permittivity and Born charges with their ground state (8 atoms, 90 k-points, further k-points of its own for the field's response): 23 s on 4 vCPUs (Intel Xeon 6975P-C).", "pydefect, finite-size charge corrections, 32 runs: 2 to 3 s each on 4 vCPUs (AMD EPYC), summing to 71 s.", "Its runs, timed or not, include those on the perfect crystal, and the semilocal search for the defect's structures."]}}